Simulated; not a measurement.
{"formula": "Ag2MnCr2Se6", "space_group": "C2/m", "property": "surface energy and band edges", "of": {"face": "(0 1 0)", "termination": "CrSe2, with Ag at 0.29 Å beneath it as cut"}, "method": {"name": "r²SCAN on a slab, with HSE06 for the band edges that are marked so", "program": "dft", "known_error": "Magnets with a gap are untested, and on ten faces of other crystals ionisation energies were on average 0.8 eV too low in r²SCAN and 0.4 eV off in HSE06, and up to 1.7 and 1.1 too low."}, "notes": ["The slab was started in the crystal's magnetic order, and no other was tried at the face.", "The band edges given are the crystal's own.", "The surface stress is rough: in our test on one face of a metal, it went from 0.8 to 1.9 N/m with the mesh and the thickness.", "The moments are sizes, for each element's outermost atoms, however deep those lie. Each is within a sphere whose radius is about 0.4 of its atom's shortest bond, so a change in that bond at the face changes the value by that alone.", "The cut breaks 9.3 Cr–Se (2.52 Å) bonds per nm², besides 9.3 Ag–Se (3.22 Å) contacts, for the two new faces together.", "The slab's atoms weren't shaken in DFT, so any distortion that orders the orbitals at the face may have been missed. In our tests with a U on six faces whose ions have a choice of orbitals, shaking lowered two surface energies, by 12 and 23%.", "The slab is bare and stoichiometric. A learned potential (PET-OMat) chose its cut and starting positions, from which r²SCAN relaxed it, with its middle held. A reconstruction may have been missed.", "The remaining notes are on the crystal's structure and ground state.", "r²SCAN can choose the wrong magnetic order, or give one to a crystal that really has none."], "caution": "Some of these results are doubtful; see the notes after them.", "structure": {"cell": {"a": 6.359, "b": 11.011, "c": 6.921, "beta": 77.66}, "sites": [["Ag", "4g", 0, 0.1407, 0], ["Mn", "2c", 0, 0, 0.5], ["Cr", "4h", 0, 0.3322, 0.5], ["Se", "4i", 0.2812, 0, 0.7033], ["Se", "8j", 0.2113, 0.1667, 0.2934]], "relaxed_in": "r²SCAN", "starting_structure": "a calculated one from the Alexandria database", "slab": {"atoms": 88, "thickness_A": 22.0, "surface_cell": {"a": 6.36, "b": 16.42, "gamma": 124.6}}}, "values": {"surface_energy_J_per_m2": 0.8, "ionisation_energy_eV": 5.18, "electron_affinity_eV": 5.01, "ionisation_energy_hse06_eV": 5.3, "electron_affinity_hse06_eV": 5.02, "work_function_eV": 5.17, "gap_at_face_eV": 0.0, "tensile_surface_stress_averaged_over_directions_N_per_m": 0.8, "outer_atoms_move_out_from_slab_middle_A": {"Cr": -0.26, "Se": 0.1}, "moment_within_spheres_of_topmost_atoms_μB": {"Cr": 2.98, "Mn": 3.48}, "their_moment_within_spheres_in_the_crystal_μB": {"Cr": 2.92, "Mn": 3.43}}, "ground_state": {"method": "r²SCAN", "program": "dft", "energy_above_hull_meV_per_atom": 31, "magnetic_order": "antiferromagnetic"}, "notes_on_the_results": {"notes": ["The slab has next to no gap. That may be because its faces have states of their own, but also because its d or f electrons have filled other orbitals than in the crystal, so all its values are doubtful.", "HSE06 was run on a mesh that is coarse for a slab with no gap, so its band edges are less sure.", "The remaining notes are on the crystal's structure and ground state.", "The crystal's relaxation moved far from the starting structure.", "Calculated moments can open a gap as narrow as this crystal's in one that is really a metal, as r²SCAN's do in TaSe₂, though a real gap may also be wider."]}, "run_times": {"this_property": ["The learned potential PET-OMat, first guess at the structure, which DFT may not use (22 atoms): 8 s on 4 vCPUs (Intel Xeon).", "The learned potential PET-OMat, screening and relaxations of candidate slabs, 4 runs: from 2.3 min (at most 96 atoms, 1 face) to 6.5 min (at most 124 atoms, 5 faces) on 16 vCPUs (AMD EPYC), summing to 18 min.", "r²SCAN relaxation in a fixed cell, 8 runs (spin-polarised, cell with vacuum): from 1.9 min (44 atoms, 24 k-points, 3 steps) to 14 min (110 atoms, 4 k-points, 17 steps) on 16 vCPUs, summing to 50 min.", "r²SCAN relaxation in a fixed cell (154 atoms, 12 k-points, spin-polarised, cell with vacuum, 5 steps): 12 min on 32 vCPUs (Intel Xeon).", "r²SCAN single point, 11 runs (spin-polarised): from 44 s (44 atoms, 8 k-points, cell with vacuum) to 15 min (22 atoms, 480 k-points) on 16 vCPUs, summing to 64 min.", "r²SCAN single point with band energies, 4 runs (spin-polarised): from 14 s (22 atoms, 24 k-points, bands at 1 k-point) to 11 min (88 atoms, 45 k-points, bands at 14 k-points, cell with vacuum) on 16 vCPUs (AMD EPYC), summing to 17 min.", "HSE06 single point with band energies, 2 runs (22 atoms, 24 k-points, bands at 3 k-points, spin-polarised): 59 to 85 s each on 32 vCPUs (AMD EPYC).", "PBEsol+U single point, 6 runs (22 atoms, 9 k-points, spin-polarised): 20 to 35 s each on 4 vCPUs (AMD EPYC), summing to 2.8 min.", "PBEsol+U search for the lowest filling of the orbitals (22 atoms, 9 k-points, spin-polarised, light settings): 54 s on 4 vCPUs (AMD EPYC).", "HSE06 single point with band energies (22 atoms, 24 k-points, bands at 5 k-points, spin-polarised): 1.8 min on 32 vCPUs (AMD EPYC).", "HSE06 single point (44 atoms, 8 k-points, spin-polarised, cell with vacuum): 14 min on 16 vCPUs (AMD EPYC).", "HSE06 single point (66 atoms, 8 k-points, spin-polarised, cell with vacuum): 29 min on 32 vCPUs (Intel Xeon).", "Together these used 68 vCPU-hours.", "These runs were for 3 cuts of its faces together."]}}